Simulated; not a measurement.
{"material": "amorphous SiO₂/largely crystalline HfO₂ with an oxide layer of 75% Al and 25% Zr", "family": "dipole layers between amorphous silica and largely crystalline hafnia", "design": {"dopant": "Al", "codopant": "Zr", "share": 25}, "added_cations_1e14_per_cm2": {"Al": 5.44, "Zr": 1.81}, "method": "Learned potentials made this structure. NEP89 quenched the two films, and PET-MAD relaxed them, and then, with every mass set to 25 u, melted the middle of the stack at 5000 K, held it at 3200 K for 4.5 ps, cooled it to 1400 K in 9 ps and then to 100 K, and relaxed it. r²SCAN at 500 eV (PAW, Γ point, dipole correction) then relaxed it for up to 12 steps, towards 0.12 eV/Å. Atoms tagged 0 stayed where the potentials put them, and those tagged 2 moved as one body. The undoped stacks' and crystalline oxides' values were calculated beforehand in the DFT code, with the same PAW files. A threshold shift is the vacuum step of a blank, which is the same stack with a layer of HfO₂, less this stack's.", "check_against_measurements": "This method missed its check: for six elements, differences between mean shifts were 0.32 V off, where 0.25 was allowed and predicting no change gives 0.44. That supports a large change's direction, and not its size. The other quantities are unchecked. Measured with Al alone, in other stacks: +40 mV for each 10¹⁴/cm² (Suarez-Segovia et al., IEEE Electron Device Letters), and +0.12 V for 0.56 nm of its oxide (Zheng et al., IEEE Transactions on Electron Devices, 2022). No measured shift was compared for Zr.", "limits": "There is no silicon channel, gate metal or fixed charge, and the layer was put at the interface by hand. The potentials have no explicit long-range electrostatics. PET-MAD's energies favour large dipoles more than r²SCAN's do, so it probably exaggerates differences between layers. The slab's free faces can set its gap. The melt's height is fixed by an assumed volume for each oxide, which the added thickness mostly repeats.", "note": "This is one small glass. Its step scatters from glass to glass by 0.6 to 1.2 V, depending on the layer, so only the mean of many is a prediction. A state's shares are as the DFT code divides it among the atoms, and another division would give other shares.", "zero_of_the_shifts": "The blank only adds HfO₂ to HfO₂, which should shift nothing, yet its vacuum step lies 0.26 ± 0.05 V from that of the stack with no layer, for an unknown cause. So the zero of these shifts is unsure by about that much, and those from the blank were mostly more negative than the measured ones.", "threshold_shift_of_all_cells_V": {"mean": 0.137, "standard_error": 0.077, "cells": 126, "mean_from_the_stack_with_no_layer": 0.397}, "r2SCAN": {"vacuum_step_hafnia_less_silica_eV": -1.435, "slab_gap_eV": 3.893, "highest_filled_state_shares": {"O": 0.91, "Si": 0.01, "Hf": 0.06, "Al": 0.02, "Zr": 0.0}, "lowest_empty_state_shares": {"O": 0.26, "Si": 0.02, "Hf": 0.02, "Al": 0.01, "Zr": 0.69}, "threshold_shift_V": 0.469, "largest_force_left_eV_per_angstrom": 0.072, "dopants": {"Al": {"effective_coordination_number": 4.03, "oxygen_bond_angstrom": 1.782, "share_of_its_oxygens_on_Si": 0.25, "share_of_its_oxygens_on_Hf": 0.65}, "Zr": {"effective_coordination_number": 4.29, "oxygen_bond_angstrom": 2.048, "share_of_its_oxygens_on_Si": 0.78, "share_of_its_oxygens_on_Hf": 0.22}}, "Si_O_Si_bridges": 41, "oxygens_on_one_Si": 14, "O_O_bonds": 0}, "HSE06_on_that_structure": {"vacuum_step_hafnia_less_silica_eV": -1.512, "slab_gap_eV": 5.076}, "structure_from_the_learned_potentials": {"cell_angstrom": [10.5, 10.5, 29.0], "elements": "O Si Si Si O O O Si O O O O O O O Si O O Si Si O O Si O O Si O O Si O Si O Si O Si O O O Si O O O O O Si Si O O O Si O O O O Si O O Si O O O O O Si O Si O Si Si Si O O O O Hf O O O Hf Hf O Hf O Hf Hf O O Hf O O O O Hf O O O O Hf Hf O O O Hf O O Hf O O O O Hf O Hf Hf O O Hf Hf Hf O O O O O O O O O Hf O O Hf Hf Hf Hf O O O O Hf O O O O O O O Al Al O O O O Zr O O Al O O O O Zr Al Al Al", "tags": "000101011001010100111011011100010111100000010000100101010111101011000101121212111112222212121112122222221121222112121211212212111121221211222111111111111111111111111", "positions_angstrom": [[7.743, 0.365, 5.738], [9.655, 6.299, 8.357], [7.18, 1.645, 6.614], [8.088, 7.159, 12.565], [1.966, 5.513, 5.94], [2.77, 4.114, 9.832], [10.245, 7.582, 7.572], [1.916, 9.047, 10.406], [0.908, 10.223, 10.911], [6.762, 8.245, 5.544], [7.498, 1.3, 8.192], [9.628, 1.625, 10.831], [8.402, 5.485, 7.707], [5.428, 2.214, 12.943], [0.429, 5.288, 8.279], [9.29, 1.655, 12.454], [3.124, 0.401, 6.965], [3.268, 7.054, 7.703], [2.899, 2.362, 16.091], [1.894, 3.924, 11.177], [7.02, 6.82, 11.375], [9.973, 4.476, 5.987], [5.409, 6.525, 11.383], [4.707, 7.638, 12.433], [5.882, 6.712, 7.531], [0.097, 6.533, 11.038], [7.892, 8.768, 12.712], [7.246, 10.014, 10.303], [1.796, 0.036, 7.835], [5.55, 1.588, 6.414], [4.544, 6.226, 8.289], [1.279, 7.593, 10.69], [3.195, 3.532, 8.381], [9.444, 6.627, 9.891], [1.388, 7.463, 14.819], [0.656, 6.022, 14.89], [1.49, 2.356, 11.084], [1.057, 1.199, 8.729], [6.973, 10.341, 8.74], [4.412, 6.795, 5.405], [4.245, 4.676, 7.907], [9.366, 8.758, 5.553], [4.045, 2.17, 8.49], [5.248, 5.055, 11.956], [7.913, 9.271, 6.133], [8.308, 4.665, 6.309], [7.144, 5.593, 5.506], [2.264, 9.379, 8.88], [0.337, 8.688, 15.28], [2.872, 6.86, 6.125], [5.365, 10.351, 8.382], [4.78, 6.592, 9.87], [7.734, 9.245, 7.782], [1.864, 8.323, 13.536], [6.051, 6.814, 5.92], [2.664, 4.052, 12.564], [7.751, 3.126, 6.283], [7.191, 10.014, 11.944], [0.078, 0.912, 13.197], [6.261, 9.825, 18.016], [9.697, 6.945, 12.312], [1.903, 3.441, 7.369], [7.861, 6.211, 13.867], [0.908, 4.65, 6.846], [0.694, 5.037, 11.195], [4.21, 9.2, 12.405], [0.64, 10.018, 6.864], [0.274, 8.526, 6.372], [4.538, 0.976, 7.532], [0.631, 1.231, 10.325], [1.712, 7.989, 5.735], [8.991, 3.086, 13.169], [9.87, 0.547, 15.797], [2.19, 5.795, 21.774], [9.954, 2.347, 19.504], [10.163, 2.3, 21.568], [5.44, 0.028, 15.3], [2.191, 9.295, 21.777], [4.596, 2.37, 19.487], [4.565, 5.643, 19.515], [8.708, 3.988, 19.46], [9.923, 5.706, 19.381], [0.812, 7.534, 19.819], [3.656, 9.294, 23.174], [6.321, 0.551, 22.072], [7.436, 2.302, 21.775], [4.908, 5.8, 21.59], [6.321, 7.549, 22.073], [3.444, 10.287, 13.463], [4.951, 0.548, 23.547], [2.618, 7.39, 15.942], [7.767, 4.051, 23.591], [9.842, 9.228, 19.5], [6.06, 4.121, 19.888], [0.809, 0.494, 19.908], [7.433, 9.301, 21.778], [3.923, 2.331, 14.863], [3.656, 2.294, 23.174], [8.913, 2.299, 23.155], [10.205, 7.55, 23.522], [7.765, 0.552, 23.59], [10.162, 5.798, 21.567], [3.655, 5.794, 23.172], [4.908, 9.3, 21.591], [3.428, 2.002, 17.608], [2.08, 0.53, 18.225], [2.508, 7.544, 23.591], [8.706, 0.413, 19.496], [2.508, 4.044, 23.59], [4.952, 7.546, 23.548], [1.076, 0.544, 22.055], [5.822, 5.611, 17.792], [2.116, 7.516, 18.192], [1.076, 4.044, 22.053], [3.526, 3.997, 19.68], [2.508, 0.544, 23.595], [7.255, 3.983, 17.984], [8.913, 5.798, 23.155], [4.503, 6.3, 16.265], [3.488, 0.55, 19.685], [10.207, 4.046, 23.523], [8.746, 7.534, 19.695], [10.204, 0.549, 23.523], [4.952, 4.048, 23.549], [6.065, 7.615, 19.758], [4.909, 2.301, 21.592], [6.038, 0.602, 20.04], [3.334, 5.936, 17.857], [4.76, 9.379, 19.519], [6.095, 2.249, 18.12], [2.191, 2.293, 21.777], [7.308, 7.476, 18.122], [1.076, 7.545, 22.053], [8.912, 9.299, 23.155], [4.472, 3.862, 13.305], [7.435, 5.8, 21.776], [4.743, 5.116, 14.83], [0.626, 4.031, 19.938], [7.766, 7.549, 23.589], [6.321, 4.05, 22.073], [10.161, 9.299, 21.568], [3.512, 7.667, 19.645], [0.783, 9.35, 17.845], [0.62, 1.995, 17.862], [0.687, 5.952, 17.722], [7.933, 0.789, 12.562], [2.212, 3.802, 16.114], [5.194, 9.531, 16.61], [7.174, 0.843, 18.603], [2.027, 0.926, 15.834], [8.736, 8.858, 17.532], [5.611, 10.068, 12.381], [8.517, 2.148, 17.747], [8.58, 4.466, 14.562], [10.043, 3.742, 15.911], [5.768, 7.845, 16.49], [9.868, 2.085, 16.585], [7.338, 3.966, 15.902], [8.4, 5.835, 17.832], [3.612, 9.403, 17.652], [3.348, 9.282, 11.076], [1.338, 10.311, 14.18], [0.884, 4.894, 16.258], [9.97, 9.503, 16.533], [4.829, 0.973, 14.01]]}, "structure_after_r2SCAN": {"cell_angstrom": [10.5, 10.5, 29.0], "elements": "O Si Si Si O O O Si O O O O O O O Si O O Si Si O O Si O O Si O O Si O Si O Si O Si O O O Si O O O O O Si Si O O O Si O O O O Si O O Si O O O O O Si O Si O Si Si Si O O O O Hf O O O Hf Hf O Hf O Hf Hf O O Hf O O O O Hf O O O O Hf Hf O O O Hf O O Hf O O O O Hf O Hf Hf O O Hf Hf Hf O O O O O O O O O Hf O O Hf Hf Hf Hf O O O O Hf O O O O O O O Al Al O O O O Zr O O Al O O O O Zr Al Al Al", "tags": "000101011001010100111011011100010111100000010000100101010111101011000101121212111112222212121112122222221121222112121211212212111121221211222111111111111111111111111", "positions_angstrom": [[7.743, 0.365, 5.738], [9.655, 6.299, 8.357], [7.18, 1.645, 6.614], [8.088, 7.129, 12.545], [1.966, 5.513, 5.94], [2.753, 4.1, 9.827], [10.245, 7.582, 7.572], [1.95, 9.007, 10.395], [1.031, 10.231, 10.964], [6.762, 8.245, 5.544], [7.498, 1.3, 8.192], [9.605, 1.506, 10.766], [8.402, 5.485, 7.707], [5.34, 2.051, 12.752], [0.429, 5.288, 8.279], [9.253, 1.596, 12.381], [3.124, 0.401, 6.965], [3.268, 7.054, 7.703], [2.848, 2.212, 15.928], [1.866, 3.928, 11.162], [7.027, 6.78, 11.356], [9.973, 4.476, 5.987], [5.43, 6.429, 11.366], [4.71, 7.492, 12.46], [5.882, 6.712, 7.531], [0.08, 6.526, 11.015], [7.91, 8.738, 12.684], [7.236, 9.984, 10.294], [1.796, 0.036, 7.835], [5.55, 1.588, 6.414], [4.544, 6.226, 8.289], [1.247, 7.58, 10.626], [3.195, 3.532, 8.381], [9.416, 6.622, 9.885], [1.314, 7.301, 14.642], [0.572, 5.862, 14.741], [1.424, 2.373, 11.089], [1.057, 1.199, 8.729], [6.973, 10.341, 8.74], [4.412, 6.795, 5.405], [4.245, 4.676, 7.907], [9.366, 8.758, 5.553], [4.045, 2.17, 8.49], [5.309, 4.936, 11.886], [7.913, 9.271, 6.133], [8.308, 4.665, 6.309], [7.144, 5.593, 5.506], [2.264, 9.379, 8.88], [0.271, 8.522, 15.118], [2.872, 6.86, 6.125], [5.365, 10.351, 8.382], [4.777, 6.56, 9.872], [7.734, 9.245, 7.782], [1.798, 8.167, 13.369], [6.051, 6.814, 5.92], [2.661, 4.055, 12.535], [7.751, 3.126, 6.283], [7.173, 9.968, 11.927], [0.031, 0.871, 13.135], [6.207, 9.658, 17.868], [9.697, 6.924, 12.301], [1.903, 3.441, 7.369], [7.849, 6.19, 13.846], [0.908, 4.65, 6.846], [0.671, 5.035, 11.179], [4.207, 9.048, 12.384], [0.64, 10.018, 6.864], [0.274, 8.526, 6.372], [4.538, 0.976, 7.532], [0.645, 1.203, 10.325], [1.712, 7.989, 5.735], [8.978, 3.06, 13.031], [9.834, 0.372, 15.642], [2.066, 5.648, 21.6], [9.867, 2.187, 19.324], [10.039, 2.153, 21.394], [5.456, -0.05, 15.19], [2.067, 9.148, 21.603], [4.502, 2.224, 19.312], [4.479, 5.501, 19.338], [8.614, 3.824, 19.268], [9.832, 5.552, 19.205], [0.7, 7.378, 19.642], [3.532, 9.147, 23.0], [6.197, 0.404, 21.899], [7.312, 2.155, 21.601], [4.784, 5.653, 21.416], [6.197, 7.402, 21.899], [3.408, 10.116, 13.417], [4.827, 0.401, 23.373], [2.542, 7.234, 15.763], [7.643, 3.904, 23.417], [9.746, 9.066, 19.327], [5.965, 3.981, 19.708], [0.712, 0.341, 19.734], [7.309, 9.154, 21.604], [3.896, 2.188, 14.725], [3.532, 2.147, 23.001], [8.789, 2.152, 22.981], [10.082, 7.403, 23.348], [7.641, 0.405, 23.416], [10.038, 5.652, 21.394], [3.531, 5.647, 22.998], [4.784, 9.153, 21.417], [3.349, 1.862, 17.454], [2.001, 0.377, 18.054], [2.384, 7.397, 23.417], [8.61, 0.254, 19.326], [2.384, 3.897, 23.416], [4.828, 7.399, 23.374], [0.953, 0.398, 21.882], [5.764, 5.487, 17.62], [2.027, 7.36, 18.027], [0.952, 3.897, 21.879], [3.441, 3.858, 19.508], [2.384, 0.397, 23.422], [7.168, 3.834, 17.807], [8.789, 5.651, 22.981], [4.443, 6.183, 16.1], [3.394, 0.397, 19.52], [10.083, 3.899, 23.349], [8.628, 7.386, 19.545], [10.08, 0.402, 23.349], [4.828, 3.901, 23.375], [5.952, 7.458, 19.589], [4.785, 2.154, 21.418], [5.943, 0.468, 19.862], [3.267, 5.803, 17.687], [4.668, 9.232, 19.344], [6.014, 2.105, 17.95], [2.067, 2.146, 21.603], [7.223, 7.317, 17.965], [0.952, 7.398, 21.879], [8.788, 9.152, 22.981], [4.48, 3.729, 13.19], [7.311, 5.653, 21.602], [4.75, 4.933, 14.751], [0.522, 3.882, 19.762], [7.642, 7.402, 23.416], [6.197, 3.903, 21.9], [10.038, 9.152, 21.394], [3.396, 7.543, 19.48], [0.72, 9.191, 17.672], [0.539, 1.835, 17.69], [0.618, 5.792, 17.556], [7.885, 0.759, 12.547], [2.153, 3.646, 15.936], [5.153, 9.405, 16.447], [7.09, 0.696, 18.426], [1.986, 0.776, 15.679], [8.679, 8.67, 17.366], [5.596, 9.94, 12.376], [8.433, 1.975, 17.566], [8.568, 4.402, 14.455], [9.983, 3.591, 15.795], [5.706, 7.72, 16.304], [9.789, 1.92, 16.413], [7.296, 3.826, 15.729], [8.339, 5.69, 17.662], [3.558, 9.269, 17.467], [3.416, 9.116, 11.014], [1.261, 10.172, 14.05], [0.832, 4.732, 16.107], [9.902, 9.329, 16.373], [4.805, 0.834, 13.876]]}, "run_times": ["melt and quench of 2 cells with the learned potential PET-MAD, 64 runs (165 atoms): 2,112 to 6,407 s each on 4 vCPUs (AMD EPYC, Intel Xeon).", "r²SCAN relaxation, 128 runs (165 atoms): 99 to 1,020 s each on 16 vCPUs (AMD EPYC, Intel Xeon).", "HSE06 single point, 3 runs (165 atoms): 383 to 416 s each on 16 vCPUs (AMD EPYC)."]}